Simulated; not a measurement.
{"formula": "AgZnCrF6", "space_group": "P-31c", "property": "dielectric response", "method": {"name": "r²SCAN+U (U = 1 eV on Cr) finite displacements for the vibrations and the Born charges, by forces and Berry phases, and HSE06 perturbation theory for the electronic permittivity, at 0 K, in its magnetic order", "program": "dft", "known_error": "In our tests of this method on magnetic insulators in which HSE06 gave a value, most of them with a U, the electronic permittivity was typically 5% from the measured one (12 crystals, whose mean errors reached 10%), and the static one typically 7% (15, many measured at room temperature, whose mean errors reached 21%)."}, "notes": ["Perturbation theory here doesn't take r²SCAN with spin, so the electronic permittivity is HSE06's, on the same structure.", "The indices and the reflectance, at normal incidence, hold well below the gap and above the vibrations, and the polarisability is by Clausius and Mossotti's relation. A single permittivity is a mean over directions, and the single index and the reflectance follow from the mean electronic permittivity. The principal indices are listed lowest first, and the birefringence is their spread.", "Tensors have x along a and y in the plane of a and b, and a Born tensor is that of the atom at its site's listed position, with a row for each direction of the field.", "The listed frequencies are harmonic, at Γ and transverse, with each degenerate set given once. Stability away from Γ wasn't calculated.", "The remaining notes are on the crystal's structure and ground state.", "In our tests on five chlorides and bromides, the gap in r²SCAN with a U was up to 1.5 eV too narrow. We have tested no fluoride, whose gap may be several eV too narrow.", "r²SCAN+U can choose the wrong magnetic order, or give one to a crystal that really has none."], "caution": "The crystal's structure or ground state is in some doubt; see the notes after the results.", "values": {"static_permittivity": 5.86, "electronic_permittivity": 2.36, "ionic_permittivity": 3.49, "refractive_index": 1.54, "principal_refractive_indices": [1.508, 1.553, 1.553], "birefringence": 0.045, "reflectance_below_the_gap": 0.045, "electronic_polarisability_Å3_per_formula_unit": 9.19, "static_permittivity_tensor": [[6.0, 0, 0], [0, 6.0, 0], [0, 0, 5.58]], "electronic_permittivity_tensor": [[2.41, 0, 0], [0, 2.41, 0], [0, 0, 2.27]], "born_charges_e": [{"site": "Ag", "mean": 1.4, "tensor": [[1.33, -0.01, 0], [0.01, 1.33, 0], [0, 0, 1.55]]}, {"site": "Zn", "mean": 2.23, "tensor": [[2.5, 0, 0], [0, 2.5, 0], [0, 0, 1.68]]}, {"site": "Cr", "mean": 3.03, "tensor": [[3.27, 0, 0], [0, 3.27, 0], [0, 0, 2.56]]}, {"site": "F", "mean": -1.11, "tensor": [[-1.16, -0.28, 0.01], [-0.33, -1.2, -0.44], [0, -0.43, -0.96]]}], "infrared_active_frequencies_cm-1": [74, 82, 95, 127, 130, 201, 206, 259, 275, 331, 382, 428, 506, 513], "permittivity_that_each_adds": [0.0, 0.76, 0.78, 0.03, 0.0, 0.48, 0.05, 0.19, 0.0, 0.08, 0.44, 0.04, 0.41, 0.22], "other_optical_frequencies_cm-1": [49, 72, 107, 124, 134, 204, 206, 210, 210, 251, 273, 340, 378, 420, 423, 423, 501, 517, 518, 582], "highest_polar_longitudinal_frequency_cm-1": 592}, "structure": {"cell": {"a": 5.269, "c": 10.246}, "sites": [["Ag", "2b", 0, 0, 0], ["Zn", "2c", "1/3", "2/3", 0.25], ["Cr", "2d", "2/3", "1/3", 0.25], ["F", "12i", 0.0166, 0.3766, 0.647]], "relaxed_in": "r²SCAN+U (U = 1 eV on Cr)", "starting_structure": "a calculated one from the Alexandria database"}, "ground_state": {"method": "r²SCAN+U", "program": "dft", "energy_above_hull_meV_per_atom": 23, "magnetic_order": "ferromagnetic", "kind_of_order_is_decided_in_this_method": false}, "notes_on_the_results": {"notes": ["Of the 3.49 that the ions add to the mean permittivity, 0.78 comes from the vibration at 95 cm⁻¹ (kinetic energy 67% Ag and 19% F), 0.76 from that at 82 cm⁻¹ (48% F and 43% Ag) and 0.48 from that at 201 cm⁻¹ (74% F and 26% Zn). The polar vibrations' mean frequency, weighted by what each adds and taken over inverse squares, is 124 cm⁻¹.", "The lowest optical vibration's kinetic energy is 50% F, 28% Zn and 22% Cr, and the highest one's 57% F and 40% Cr.", "The structure's symmetry forbids piezoelectricity.", "For comparison, the crystal was relaxed again and calculated wholly in PBEsol, with a U of 2.8 eV on Cr. Its volume there is 0.1% smaller. Its gap on the k-mesh is then 2.42 eV. That gives a mean electronic permittivity of 2.78 and a static one of 6.55, with the lowest vibration at 45 cm⁻¹. That relaxation, and any run in PBEsol with phonons or Berry phases, count in this record's times, but not in its values.", "The remaining notes are on the crystal's structure and ground state.", "The magnetic order is undecided, since the lowest states are too close to rank with confidence.", "The gap depends on the order: in r²SCAN+U and on the same k-points, another state, with opposed spins and no net moment, has a gap that is 0.10 eV wider."]}, "run_times": {"this_property": ["r²SCAN+U finite-difference Γ-point phonons with their ground state (18 atoms, 48 k-points, spin-polarised): 94 s on 16 vCPUs (AMD EPYC).", "r²SCAN+U single point with Berry-phase polarisation (18 atoms, 75 k-points, spin-polarised): 17 s on 4 vCPUs (AMD EPYC).", "r²SCAN+U single point with Berry-phase polarisation, 9 runs (18 atoms, 75 k-points, spin-polarised): 14 to 20 s each on 16 vCPUs (AMD EPYC), summing to 2.6 min.", "HSE06 single point (18 atoms, 12 k-points, spin-polarised): 17 s on 16 vCPUs (AMD EPYC).", "HSE06 DFPT permittivity and Born charges with their ground state (18 atoms, 12 k-points, further k-points of its own for the field's response, spin-polarised): 2.7 min on 16 vCPUs (AMD EPYC).", "PBEsol+U single point, 2 runs (18 atoms, spin-polarised): 11 s (48 k-points) and 22 s (196 k-points) on 4 vCPUs (AMD EPYC).", "PBEsol+U relaxation (18 atoms, 48 k-points, spin-polarised, 5 steps): 17 s on 4 vCPUs (AMD EPYC).", "PBEsol+U single point with band energies (18 atoms, 196 k-points, bands at 36 k-points, spin-polarised): 9 s on 16 vCPUs (AMD EPYC).", "PBEsol+U single point with band energies (18 atoms, 196 k-points, bands at 3 k-points, spin-polarised): 21 s on 4 vCPUs (AMD EPYC).", "PBEsol+U DFPT Γ-point phonons, permittivity and Born charges with their ground state (18 atoms, 75 k-points, further k-points of its own for the field's response, spin-polarised): 72 s on 16 vCPUs (AMD EPYC).", "Together these used 2.4 vCPU-hours."]}}